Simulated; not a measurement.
{"formula": "Cu2TeCl6", "space_group": "R-3", "property": "spin–orbit splittings at the band edges", "method": {"name": "r²SCAN with spin–orbit coupling", "program": "dft", "known_error": "In our tests on 11 semiconductors with no atom heavier than tellurium, r²SCAN's split-off energies were typically 5% under the measured ones (in Carrier and Wei, arXiv:cond-mat/0403409), while its gaps are usually too narrow, and its spin splittings have had only one test against measurement (Sakano et al., arXiv:1205.3005)."}, "notes": ["The bands, and so the gap, were made self-consistent with spin–orbit coupling, with no atom moved.", "The crystal has an inversion, which with time reversal keeps every level twofold, so no band's spins are split.", "Coordinates of k are in the reciprocal axes of the conventional cell.", "The remaining notes are on the crystal's structure and ground state.", "r²SCAN binds monovalent Cu in halides too weakly against divalent Cu and the metal, by 0.3 to 0.5 eV for each Cu atom in our tests against measurement. So it makes the real CuCl, CuBr and CuI unstable, and halides with less Cu too stable.", "r²SCAN+rVV10 puts Cu's and Ag's filled d levels too high, so such a compound's gap is typically 1 to 2 eV too narrow, and can close.", "With spin–orbit coupling a gap in r²SCAN+rVV10 is usually too narrow, so it needn't be nearer the real one than the gap without."], "structure": {"cell": {"a": 6.414, "c": 17.802}, "sites": [["Cu", "6c", 0, 0, 0.2536], ["Te", "3a", 0, 0, 0], ["Cl", "18f", -0.0128, 0.324, 0.9165]], "relaxed_in": "r²SCAN+rVV10", "starting_structure": "a calculated one, made by putting other elements into a structure from the Materials Project or the Crystallography Open Database and relaxing it with the learned potential PET-OMat"}, "values": {"r²SCAN_gap_without_the_coupling_eV": 1.64, "r²SCAN_gap_with_the_coupling_eV": 1.39, "valence_top_at": "zone-boundary point k = (0, 0.5, 1)", "conduction_bottom_at": "Γ", "valence_spin_splitting_meV": 0, "valence_spin_splitting_coefficient_α_eV_Å": 0, "conduction_spin_splitting_meV": 0, "conduction_spin_splitting_coefficient_α_eV_Å": 0}, "ground_state": {"method": "r²SCAN+rVV10", "program": "dft", "energy_above_hull_meV_per_atom": 63, "magnetic_order": "none"}, "notes_on_the_results": {"notes": ["Without the coupling, neither edge is a threefold level that lies clear of the other bands, so no split-off energy is given."]}, "run_times": {"this_property": ["r²SCAN single point, 2 runs (9 atoms): 9 s (4×4×4 k-mesh) and 14 s (6×6×6 k-mesh) on 4 vCPUs (Intel Xeon).", "r²SCAN single point with band energies, 2 runs (9 atoms, 4×4×4 k-mesh): 13 s (bands at 17 k-points) and 15 s (bands at 69 k-points) on 4 vCPUs (Intel Xeon).", "r²SCAN+SOC single point with band energies (9 atoms, 4×4×4 k-mesh, with a search for the band edges over many further k-points): 3 s on 16 vCPUs (AMD EPYC).", "Together these used 4.2 vCPU-minutes."]}}